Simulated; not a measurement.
{"formula": "Sr3As2", "space_group": "Pnma", "property": "large polarons", "method": {"name": "r²SCAN+rVV10, by Fröhlich's model and Feynman's solution of it, from the band masses, the Born charges and the vibrations at Γ, with the response to a field in r²SCAN", "program": "dft", "known_error": "In our tests on six simple semiconductors and halides, the electrons' coupling lay within 20% of the value that follows from measurements in five (listed by Devreese, arXiv:cond-mat/0004497) and was half of it in CuCl (whose measured phonon we took from memory), and holes, edges of d or f bands and compounds of Pb, Bi or Po weren't tested."}, "notes": ["Spin–orbit coupling is left out. Where an edge is made of the levels of As, other than s levels, it can change that carrier's mass severalfold, and the other values change with the mass.", "Masses are in electron masses, at the polar phonons' energy from each band edge, and α is the Fröhlich coupling. The model leaves out short-range forces, which can trap a carrier whatever its α.", "The remaining notes are on the crystal's structure and ground state.", "The gap in r²SCAN+rVV10 is typically 20 to 30% too narrow, by our tests."], "caution": "Some of these results are doubtful; see the notes after them.", "structure": {"cell": {"a": 8.126, "b": 4.536, "c": 17.212}, "sites": [["Sr", "4c", 0.0178, 0.25, 0.106], ["Sr", "4c", 0.1425, 0.25, 0.7172], ["Sr", "4c", 0.369, 0.25, 0.9363], ["As", "4c", 0.1537, 0.25, 0.3007], ["As", "4c", 0.2681, 0.25, 0.5448]], "relaxed_in": "r²SCAN+rVV10", "starting_structure": "a guess, made by putting other elements into another crystal's structure, and relaxing or resizing it with learned potentials"}, "values": {"electron_frohlich_coupling": 0.85, "electron_polaron_binding_meV": 18, "electron_polaron_mass_m_e": 0.26, "hole_frohlich_coupling": 1.71, "hole_polaron_binding_meV": 37, "hole_polaron_mass_m_e": 1.4, "mean_longitudinal_polar_phonon_meV": 21}, "ground_state": {"method": "r²SCAN+rVV10", "program": "dft", "energy_above_hull_meV_per_atom": 0, "magnetic_order": "none"}, "notes_on_the_results": {"notes": ["ε∞ is 7.61 and ε₀ is 16.5, and 1/ε∞ − 1/ε₀, as a mean over directions, is 0.0708. The longitudinal polar modes that screen most lie between 17 and 25 meV.", "Electrons, at Γ: the conductivity mass is 0.23, and α uses ⟨√m⟩² = 0.22. Summed over the polar modes, α is 0.85, and with a mean phonon of 21 meV the length √(ħ/2mω) is 28.5 Å. The polaron is bound by 18.3 meV, and its mass is 0.26.", "Holes, at Γ: the conductivity mass is 0.94, and α uses ⟨√m⟩² = 0.89, over 2 bands. Summed over the polar modes, α is 1.71, and with a mean phonon of 21 meV the length √(ħ/2mω) is 14.2 Å. The polaron is bound by 37.2 meV, and its mass is 1.4. With the band's anisotropy, the coupling adds to the polaron's mass, to first order, as α = 2.01 would in a round band. The bands' mixing, which is left out, would make the polaron heavier. By direction and band, the masses run from about 0.19 to 1.8 or more, so one mass stands for them only roughly.", "Each band within 0.12 eV of an edge is calculated out to 0.4 Å⁻¹ from it, and interpolated smoothly between the calculated directions. The conductivity mass is from the carriers' mean squared speed in those bands, by Boltzmann's weights. Their kT is set to two fifths of the phonons' energy, so that a parabolic band's current would be carried at that energy.", "For the coupling and the range of masses, a band is taken as a parabola in each direction, which understates α and the polaron's mass where it flattens further out. Where it doesn't reach the phonons' energy, the parabola is fitted where it comes nearest to that, and is rough. In the coupling, a split-off band counts by its Boltzmann factor at 300 K, or is left out if it's over 0.04 eV away and flat in some direction. A polaron's mass is the conductivity mass times the factor that Feynman's whole solution gives for the ellipsoid that best fits its band.", "With so narrow a calculated gap, ε∞ and a light band's mass can be far off, and the polarons' values with them."]}, "run_times": {"this_property": ["r²SCAN+rVV10 finite-difference Γ-point phonons with their ground state (20 atoms, 48 k-points): 6.4 min on 16 vCPUs (Intel Xeon).", "r²SCAN DFPT permittivity and Born charges with their ground state (20 atoms, 48 k-points, 135-point k-mesh for the density and further k-points of its own for the field's response): 2.5 min on 16 vCPUs (AMD EPYC).", "r²SCAN+rVV10 single point with band energies (20 atoms, 16 k-points, bands at 56 k-points): 13 s on 16 vCPUs (AMD EPYC).", "r²SCAN+rVV10 single point with band energies (20 atoms, 16 k-points, bands at 7 k-points): 58 s on 4 vCPUs (Intel Xeon).", "Together these used 2.5 vCPU-hours."]}}